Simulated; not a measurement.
{"formula": "VTc2O8", "space_group": "C2/m", "property": "phonon spectrum", "method": {"name": "harmonic phonons by finite displacements in r²SCAN+rVV10", "program": "Our DFT code for the forces and phonopy 4.13 for the interpolation, with our own scripts for the force constants and sums", "known_error": "In our tests of r²SCAN, 11 of 136 crystals with a measured structure had an imaginary mode, and in 7 crystals whose lowest mode was at 20i to 73i cm⁻¹, VASP's lay within 9 cm⁻¹ of it."}, "notes": ["The force constants are from frozen waves at 6 distinct wavevectors, on a superlattice that is at least 11 Å across. The softest waves were calculated again with more k-points.", "The band gap in r²SCAN+rVV10 is too small for Born charges, so the LO–TO splitting is left out near Γ, and the top of each band of modes may be too low. So may the highest frequency, and any gap between the bands may be too wide or not be real.", "The zone's boundary is listed only where a wave doubles the cell.", "A negative frequency is an imaginary one.", "Wavevectors q are in the reciprocal axes of the conventional cell.", "The remaining notes are on the crystal's structure and ground state.", "Without a U, the gap in r²SCAN+rVV10 of a compound with moments on an open d shell can be several times too narrow.", "r²SCAN+rVV10 can choose the wrong magnetic order, or give one to a crystal that really has none."], "caution": "Some of these results are doubtful; see the notes after them.", "values": {"has_imaginary_modes": true, "most_imaginary_frequency_cm-1": -29, "most_imaginary_at": "q = (1, 0, 1/2)", "highest_frequency_cm-1": 958, "optical_frequencies_at_gamma_cm-1": [-7, 47, 90, 143, 149, 154, 158, 166, 207, 268, 270, 282, 312, 321, 328, 330, 338, 343, 357, 357, 361, 362, 821, 853, 863, 863, 864, 872, 930, 942], "frequencies_at_zone_boundary_cm-1": {"q = (1, 0, 1/2)": [-29, 46, 80, 105, 119, 134, 145, 164, 166, 174, 195, 231, 242, 260, 272, 281, 289, 308, 331, 342, 348, 357, 364, 370, 389, 796, 806, 861, 863, 880, 904, 936, 944], "q = (0, 0, 1/2)": [16, 39, 48, 52, 70, 92, 137, 138, 150, 168, 170, 210, 268, 272, 283, 299, 303, 312, 323, 325, 344, 352, 358, 376, 380, 822, 852, 861, 863, 863, 873, 941, 958], "q = (1/2, 1/2, 1/2)": [22, 62, 80, 102, 129, 140, 141, 159, 164, 182, 183, 224, 245, 270, 272, 280, 291, 314, 328, 341, 346, 352, 359, 367, 375, 807, 814, 866, 872, 878, 906, 939, 942], "q = (1, 0, 0)": [43, 67, 75, 121, 122, 124, 137, 147, 166, 191, 199, 229, 237, 272, 273, 281, 288, 304, 324, 341, 344, 345, 366, 388, 392, 797, 807, 862, 863, 878, 909, 934, 937], "q = (1/2, 1/2, 0)": [58, 59, 66, 121, 127, 128, 135, 150, 155, 184, 212, 229, 236, 270, 282, 284, 286, 308, 315, 328, 348, 357, 366, 367, 383, 806, 815, 865, 872, 877, 912, 935, 938]}, "dispersion_cm-1": {"(ζ, 0, 0)": {"ζ = 0": [-7, 0, 0, 0, 47, 90, 143, 149, 154, 158, 166, 207, 268, 270, 282, 312, 321, 328, 330, 338, 343, 357, 357, 361, 362, 821, 853, 863, 863, 864, 872, 930, 942], "ζ = 1/2*": [23, 38, 47, 87, 105, 111, 148, 150, 156, 166, 167, 219, 263, 273, 277, 298, 312, 313, 330, 337, 339, 346, 348, 381, 387, 808, 823, 863, 863, 872, 897, 932, 940], "ζ = 1": [43, 67, 75, 121, 122, 124, 137, 147, 166, 191, 199, 229, 237, 272, 273, 281, 288, 304, 324, 341, 344, 345, 366, 388, 392, 797, 807, 862, 863, 878, 909, 934, 937]}, "(0, ζ, 0)": {"ζ = 0": [-7, 0, 0, 0, 47, 90, 143, 149, 154, 158, 166, 207, 268, 270, 282, 312, 321, 328, 330, 338, 343, 357, 357, 361, 362, 821, 853, 863, 863, 864, 872, 930, 942], "ζ = 1/2*": [61, 81, 89, 105, 118, 131, 138, 151, 156, 178, 200, 227, 234, 280, 281, 285, 295, 301, 322, 333, 346, 350, 358, 372, 385, 805, 817, 867, 870, 875, 914, 934, 938], "ζ = 1": [43, 67, 75, 121, 122, 124, 137, 147, 166, 191, 199, 229, 237, 272, 273, 281, 288, 304, 324, 341, 344, 345, 366, 388, 392, 797, 807, 862, 863, 878, 909, 934, 937]}, "(0, 0, ζ)": {"ζ = 0": [-7, 0, 0, 0, 47, 90, 143, 149, 154, 158, 166, 207, 268, 270, 282, 312, 321, 328, 330, 338, 343, 357, 357, 361, 362, 821, 853, 863, 863, 864, 872, 930, 942], "ζ = 1/8*": [-9, 16, 19, 30, 52, 90, 142, 145, 157, 160, 162, 207, 268, 271, 282, 311, 316, 325, 331, 338, 342, 352, 354, 366, 368, 821, 852, 863, 863, 864, 872, 934, 943], "ζ = 1/4*": [-5, 29, 35, 51, 60, 91, 140, 140, 150, 164, 165, 208, 270, 271, 282, 307, 309, 319, 328, 334, 342, 352, 354, 372, 374, 822, 852, 862, 863, 864, 872, 940, 946], "ζ = 1/2": [16, 39, 48, 52, 70, 92, 137, 138, 150, 168, 170, 210, 268, 272, 283, 299, 303, 312, 323, 325, 344, 352, 358, 376, 380, 822, 852, 861, 863, 863, 873, 941, 958]}}, "density_of_states": {"bin_width_cm-1": 50, "percent_of_modes": [4, 7, 11, 10, 5, 12, 15, 11, 0, 0, 0, 0, 0, 0, 0, 0, 6, 10, 8, 0], "percent_imaginary": 0.4}, "mean_frequency_cm-1": null, "zero_point_energy_meV_per_atom": null, "vibrational_entropy_J_per_K_mol_atoms": null, "isochoric_heat_capacity_J_per_K_mol_atoms": null}, "structure": {"cell": {"a": 9.691, "b": 5.607, "c": 5.876, "beta": 90.17}, "sites": [["V", "2a", 0, 0, 0], ["Tc", "4i", 0.3367, 0, 0.2902], ["O", "4i", 0.1735, 0, 0.1649], ["O", "4i", 0.325, 0, 0.5785], ["O", "8j", 0.0758, 0.2466, 0.8006]], "relaxed_in": "r²SCAN+rVV10", "starting_structure": "a calculated one from the Alexandria database"}, "ground_state": {"method": "r²SCAN+rVV10", "program": "our DFT code", "energy_above_hull_meV_per_atom": 76, "magnetic_order": "antiferromagnetic"}, "notes_on_the_results": {"notes": ["With so small a gap the electrons are smeared by 0.15 eV, as a metal's are, which can put some of them across it.", "There are imaginary modes at 2 of the 6 wavevectors that were calculated. The lowest calculated mode is 29i cm⁻¹ at q = (1, 0, 1/2). It has 60% of its kinetic energy on O, 24% on Tc and 16% on V. O moves furthest. So the crystal would distort at 0 K, unless zero-point motion prevents it. Heat can make such a structure stable, which harmonic phonons can't show. The interpolation between the waves goes down to 43i cm⁻¹, which may be its own error.", "The sums over the modes don't count as values, since they need every mode to be real. With every imaginary mode, which is 0.4% of all, taken as a real one of the same size, the sums over the zone give a mean frequency of 385 cm⁻¹, a zero-point energy of 71.6 meV per atom, and at 298 K an entropy of 21.9 and a heat capacity of 18.4 J/(K·mol of atoms). The lowest gap in the spectrum runs from 392 to 796 cm⁻¹.", "The forces are those of its calculated antiferromagnetic order at 0 K.", "The dispersion's lines are in the reciprocal axes of the conventional cell, and run from Γ up to the wave that doubles the primitive cell. A point with * is interpolated, which is least sure for the lowest branches, and can make a real mode imaginary. Here the interpolation may well make the lowest modes too soft. Without the LO–TO splitting, its longitudinal modes may be too low at ζ = 0, and any interpolated point is less sure.", "The remaining notes are on the crystal's structure and ground state.", "The crystal's relaxation began in space group P-3m1 with 11 atoms in the primitive cell, and didn't keep that symmetry.", "A non-collinear magnetic order, of which none was calculated, is likely to be lower."]}, "run_times": {"this_property": ["Our DFT code, r²SCAN+rVV10 single point, 137 runs (spin-polarised): from 19 s (22 atoms, 200 k-points) to 6.5 min (22 atoms, 480 k-points) on 16 vCPUs, summing to 3.9 h.", "phonopy, phonon spectrum and thermal properties from given force constants (11 atoms): 2 s on 4 vCPUs (AMD EPYC).", "phonopy, phonon density of states from given force constants (11 atoms): 2 s on 4 vCPUs (AMD EPYC).", "phonopy, phonon dispersion from given force constants (11 atoms): 2 s on 4 vCPUs (AMD EPYC).", "Together these used 63 vCPU-hours."]}}